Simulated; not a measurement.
{"step": "CH3NCH2* → CH3NCH* + H*", "face": "W(110)", "about": "Part of a network of reactions for the thermal atomic layer deposition of W on itself. The slab was cut from the crystal at rev-vdW-DF2's lattice (a = 3.172 Å), and is 6.7 Å thick, with its lowest 50% of atoms held. In rev-vdW-DF2's tests of this slab with Cl, CO and an adatom, a finer k-mesh than the energies' moved an energy of adsorption by up to 0.04 eV (2.1%), a wider cell (where the site was the same) by 0.010 eV (0.5%), and more held layers by 0.02 eV (0.8%), where the percentages are of those energies' mean size.", "method": "Plane-wave PAW DFT in our DFT code. rev-vdW-DF2 made the structures and vibrations, from starts that learned potentials proposed, and r²SCAN+rVV10, optB88-vdW and RPBE are single points on those structures. optB88-vdW is close kin to rev-vdW-DF2, so their agreement shows little, and RPBE has no dispersion, so it binds large fragments too weakly. A star marks what is adsorbed. Each fragment is alone in its cell on a clean face, where a film that grows is crowded and rough. Energies are electronic, with no zero-point energy unless they say so. The slab is W64, with its lowest 32 atoms held, in a cell of 1.14 nm² by 22.5 Å, with a dipole correction. Its k-mesh is 3×3 for structures and 3×3 for energies, which are extrapolated from a Gaussian smearing of 0.2 eV. Each energy had a search for lower electronic states. rev-vdW-DF2's also tested for a magnet, and the other methods have spin only where it found one. Wavenumbers are with the slab held still, so by the reduced mass the stretch of a bond to one of its atoms is too low, by up to about half where that atom is much the lighter. Reactants and products are each at their lowest found, and apart, from runs that aren't among those timed here. Free molecules and solids were relaxed in rev-vdW-DF2 too, in cells and meshes of their own, and each method has one cutoff for them and the slab. Atoms count as bonded within 1.22 times the sum of their covalent radii plus 0.1 Å, and hollows of different stacking aren't told apart.", "search": "The learned potential PET-MAD began 18 scans and 40 guesses with the bonds half made, and refined the lowest, which it also tried at 24 other places. Another learned potential climbed from 32 copies of the lowest tops. DFT tried 3 of the lowest paths, and a lower one may exist. Moves between sites and conformers are taken to be faster than the step. One calculator jumped between all these structures, which is the likely cause of any warning on its trajectory's energy.", "known_errors": ["Against 15 barriers of small molecules on Ru, Rh, Ir and NiAl, derived from measurements (three are those of functionals that match molecular beams, one of them RPBE), the mean absolute error was 0.41 eV (46% of the mean size) in rev-vdW-DF2, 0.50 (55%) in r²SCAN+rVV10, 0.35 (39%) in optB88-vdW and 0.16 (18%) in RPBE. On average rev-vdW-DF2 put the 7 from the gas 0.56 eV (77%) too low, the 5 splittings on the surface 0.29 eV (31%) too low and the 3 recombinations 0.28 eV (22%) too high. In rev-vdW-DF2, 29 differences between them of over 0.2 eV (0.87 on average) were 58% off, and 86% had the right sign. So rev-vdW-DF2 missed our pass mark (0.2 eV and 25%, with differences under 50% off and 85% right in sign). RPBE met it. Trends between faces are barely tested. No measured case had a halogen, a precursor or a large ligand, or was on Mo or a silicide.", "A random 162 steps were searched again on PET-MAD alone, about three times as hard and from another seed. In rev-vdW-DF2 its top was over 0.1 eV lower (about 14% of a typical barrier) in 24, and that much higher in 11. Only 10 of the lower ones were converged saddles that lead to the products, and those were at most 0.5 eV lower.", "As a test of the program alone, VASP made r²SCAN+rVV10 single points on the same structures for 1099 steps of smaller fragments without spin. Its barriers differed from our DFT code's by a mean 0.004 eV (0.6% of their mean size), and by at most 0.03."], "outcome": "The top is a saddle that was converged on DFT's forces, with a negative curvature along its mode. DFT relaxations from its two sides gave the structures before and after it. Those could stop at 0.05 eV/Å, so either may be a shelf and no true minimum.", "top_above_the_reactants_eV": {"rev-vdW-DF2": 0.27, "r²SCAN+rVV10": 0.28, "optB88-vdW": 0.3, "RPBE": 0.29, "range": "0.03 eV, 11% of their mean size (0.03 eV without RPBE)"}, "top_above_the_free_molecule_eV": {"rev-vdW-DF2": -2.55, "r²SCAN+rVV10": -2.9, "optB88-vdW": -2.41, "RPBE": -1.49, "range": "1.41 eV, 60% of their mean size (0.49 eV without RPBE)", "signs": "agree"}, "reaction_energy_eV": {"rev-vdW-DF2": -0.7, "r²SCAN+rVV10": -0.89, "optB88-vdW": -0.64, "RPBE": -0.67, "range": "0.25 eV, 34% of their mean size (0.25 eV without RPBE)", "signs": "agree"}, "rates": {"about": "By transition-state theory, at kT/h over the highest in free energy of the top and the two sides, with no tunnelling, diffusion or count of equivalent paths. Where two fragments meet, a constant is per site, and is to be multiplied by both coverages. The adsorbate's atoms vibrate harmonically on a rigid slab, with imaginary modes and those under 50 cm⁻¹ raised to that, which understates the entropy of what is loosely bound.", "°C": [200, 300, 400], "forward": {"rev-vdW-DF2_zero_point_change_to_the_top_eV": -0.11, "rev-vdW-DF2_prefactor_over_the_top_at_300_°C_per_s": "1.1e+13", "log10_rate_constant_per_s": {"rev-vdW-DF2": [11.2, 11.6, 11.9], "r²SCAN+rVV10": [11.1, 11.5, 11.8], "optB88-vdW": [11.0, 11.4, 11.7], "RPBE": [11.0, 11.4, 11.7], "range": [0.2, 0.2, 0.2], "range_without_RPBE": [0.2, 0.2, 0.2]}}, "backward": {"rev-vdW-DF2_zero_point_change_to_the_top_eV": -0.02, "rev-vdW-DF2_prefactor_over_the_top_at_300_°C_per_s": "6.5e+12", "log10_rate_constant_per_s": {"rev-vdW-DF2": [2.6, 4.4, 5.7], "r²SCAN+rVV10": [0.4, 2.6, 4.2], "optB88-vdW": [2.9, 4.7, 5.9], "RPBE": [2.6, 4.5, 5.7], "range": [2.5, 2.1, 1.7], "range_without_RPBE": [2.5, 2.1, 1.7]}}, "from_the_gas": {"about": "Of an ideal gas that is trapped at every collision, and then either leaves or takes this step, on 15 sites a nm².", "collisions_per_site_and_s_at_10_Pa": [12000.0, 11000.0, 10000.0], "log10_chance_per_collision": {"rev-vdW-DF2": [0.0, 0.0, 0.0], "r²SCAN+rVV10": [0.0, 0.0, 0.0], "optB88-vdW": [0.0, 0.0, 0.0], "RPBE": [0.0, 0.0, 0.0], "range": [0.0, 0.0, 0.0], "range_without_RPBE": [0.0, 0.0, 0.0]}}}, "in_rev-vdW-DF2": {"apart": {"CH3NCH2*": "C to 3 W; H to 1 W; N to 2 W", "CH3NCH*": "C to 3 W; N to 3 W", "H*": "H to 3 W"}, "along_the_path": {"before": {"eV_against_the_top_on_the_structures_mesh": -0.28, "parting_C1–H2_Å": 1.17, "bonded": "C to 3 W; H to 1 W; N to 2 W"}, "top": {"eV_against_the_top_on_the_structures_mesh": 0.0, "parting_C1–H2_Å": 1.63, "bonded": "C to 3 W; H to 1 W; N to 2 W"}, "after": {"eV_against_the_top_on_the_structures_mesh": -0.87, "parting_C1–H2_Å": 2.85, "bonded": "C to 3 W; H to 2 W; N to 2 W"}}, "at_the_top": {"bonds_to_the_slab_Å": {"C1–W(s)": [2.2, 2.42, 2.43], "H2–W(s)": [1.8], "N4–W(s)": [2.15, 2.19]}, "own_bonds_Å": {"C1–H3": 1.1, "C1–N4": 1.43, "N4–C5": 1.47, "C5–H6": 1.1, "C5–H7": 1.1, "C5–H8": 1.1}, "bader_charge_e": -1.07, "bader_charges_e": {"C1": -0.19, "H2": -0.17, "H3": 0.06, "N4": -1.15, "C5": 0.31, "H6": 0.03, "H7": 0.02, "H8": 0.02}, "work_function_eV": {"clean": 5.02, "with_it": 4.44}, "d_band_centre_of_the_bonded_atoms_when_clean_eV": 0.0, "largest_move_of_a_slab_atom_Å": 0.1, "wavenumbers_cm-1": "830i 112 152 207 247 280 366 400 579 644 828 905 1069 1091 1130 1204 1386 1425 1432 1687 2916 2958 2982 3018", "structure_Å": "C1 0.00 0.00 1.62; H2 -1.30 -0.95 1.83; H3 0.52 -0.31 2.54; N4 -0.59 1.30 1.68; C5 -0.61 1.95 3.01; H6 -0.94 2.99 2.89; H7 0.40 1.94 3.45; H8 -1.31 1.41 3.67; W(s) -1.15 -1.01 0.04; W(s) 0.74 1.67 0.04; W(s) 1.62 -0.91 0.05; W(s) -2.03 1.69 0.09"}}, "notes": ["No barrier was sought between the gas and its adsorbed state."], "run_times": ["a search for a fragment's poses with the learned potential PET-MAD (72 atoms): 265 s on 16 vCPUs (Intel Xeon).", "a search for a step's saddles with the learned potential PET-MAD (72 atoms): 732 s on 16 vCPUs (Intel Xeon).", "rev-vdW-DF2 search for a saddle and its ends in our DFT code, with the learned potential PET-MAD choosing the steps, 2 runs (72 atoms): 1,983 to 2,025 s each on 16 vCPUs (Intel Xeon).", "rev-vdW-DF2 relaxation of a slab in our DFT code (64 atoms): 78 s on 16 vCPUs (Intel Xeon).", "rev-vdW-DF2 single point on a slab in our DFT code, with a search for lower electronic states, 3 runs (64 to 72 atoms): 35 to 337 s each on 16 vCPUs (AMD EPYC).", "r²SCAN+rVV10 single point on a slab in our DFT code, with a search for lower electronic states, 2 runs (64 to 72 atoms): 153 to 196 s each on 16 vCPUs (AMD EPYC, Intel Xeon).", "optB88-vdW single point on a slab in our DFT code, with a search for lower electronic states, 2 runs (64 to 72 atoms): 72 to 75 s each on 16 vCPUs (AMD EPYC, Intel Xeon).", "RPBE single point on a slab in our DFT code, with a search for lower electronic states, 2 runs (64 to 72 atoms): 36 to 39 s each on 16 vCPUs (AMD EPYC).", "searches for saddles and their ends with a learned potential, and not DFT (72 atoms): 18 s on one shared H100.", "rev-vdW-DF2 force constants of an adsorbate by finite differences in our DFT code, 2 runs (72 atoms): 560 to 1,668 s each on 16 vCPUs (AMD EPYC, Intel Xeon)."]}